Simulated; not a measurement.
{"material": "amorphous Sb₄₀As₂₀Te₄₀", "nominal_atomic_percent": {"As": 20.0, "Sb": 40.0, "Te": 40.0}, "how_its_cells_were_made": "A learned potential (a NEP) cooled 6 melts of about 100 atoms (starting temperature 1200 K) at 0.7 to 2.1 K/ps, under 0.3 GPa, and another, PET-MAD, annealed them. VASP, in r²SCAN+rVV10 without spin, then relaxed each glass's atoms and volume at 0 K. The melts were cooled under a load, which was chosen to bring six trial glasses near their measured densities. So fast a quench leaves more disorder than a real glass has, and the composition may really crystallise or unmix.", "cell": "Number 4 of 6. One cell's values scatter about the glass's.", "atoms_in_the_cell": {"As": 20, "Sb": 40, "Te": 40}, "structure": {"method": "A learned potential's quench, last relaxed in r²SCAN+rVV10 by our DFT code.", "cubic_cell_side_angstrom": 14.832, "positions_angstrom": {"As": [[8.84, 8.77, 10.03], [6.48, 8.56, 7.58], [2.89, 2.35, 8.94], [11.98, 5.49, 12.38], [13.98, 12.88, 10.49], [12.36, 0.27, 4.69], [3.03, 13.33, 9.61], [3.52, 12.03, 7.55], [3.9, 4.59, 9.52], [8.74, 1.19, 9.65], [13.93, 1.93, 5.56], [11.81, 1.26, 2.47], [4.13, 10.28, 2.65], [13.8, 3.96, 13.19], [11.19, 10.4, 2.61], [9.94, 1.7, 5.76], [2.52, 4.7, 11.56], [0.33, 5.8, 14.11], [0.4, 2.7, 3.56], [5.63, 10.53, 0.7]], "Sb": [[2.83, 7.33, 5.66], [6.21, 14.08, 0.39], [8.88, 13.99, 4.22], [11.38, 7.99, 10.45], [11.97, 12.24, 8.86], [0.14, 3.5, 10.8], [5.94, 6.68, 3.02], [13.48, 14.13, 12.79], [10.23, 3.24, 10.61], [11.35, 6.34, 8.06], [8.46, 10.37, 7.84], [8.3, 2.97, 2.66], [5.36, 7.91, 0.34], [4.51, 13.63, 5.54], [4.04, 2.69, 2.67], [2.25, 3.2, 6.47], [13.99, 13.03, 4.0], [1.38, 7.12, 12.01], [9.1, 14.32, 11.78], [10.56, 0.27, 7.93], [7.38, 2.52, 6.4], [2.13, 3.49, 0.47], [12.79, 7.3, 14.2], [3.45, 11.08, 13.29], [14.75, 10.45, 0.67], [14.4, 5.24, 2.96], [6.09, 3.11, 10.25], [4.74, 1.98, 12.54], [7.94, 10.43, 11.95], [4.2, 4.59, 13.62], [2.65, 8.63, 0.98], [8.2, 10.56, 1.57], [1.24, 10.62, 7.49], [0.64, 14.76, 9.31], [6.61, 1.03, 3.99], [4.74, 9.94, 9.21], [13.14, 8.65, 5.54], [7.0, 6.73, 9.95], [11.85, 3.65, 5.95], [8.64, 6.8, 14.61]], "Te": [[12.49, 2.57, 8.94], [10.19, 9.03, 13.91], [8.88, 13.12, 0.42], [6.17, 4.28, 1.23], [8.71, 7.35, 2.6], [11.8, 11.46, 4.96], [11.24, 1.1, 12.88], [11.65, 3.85, 3.06], [1.44, 12.66, 14.67], [3.33, 12.79, 3.04], [2.02, 11.09, 10.83], [8.15, 13.72, 6.93], [7.49, 11.47, 4.18], [3.28, 0.85, 0.71], [5.23, 9.05, 5.25], [12.68, 8.18, 2.72], [14.37, 6.32, 10.02], [13.16, 9.59, 8.86], [2.53, 6.44, 2.69], [0.99, 0.83, 12.13], [5.46, 8.59, 11.78], [12.5, 12.2, 1.17], [8.98, 4.86, 8.46], [8.28, 4.74, 4.84], [10.72, 11.87, 11.54], [10.2, 8.01, 6.14], [7.01, 12.11, 9.74], [14.48, 5.92, 5.72], [4.93, 0.75, 8.51], [14.27, 1.25, 1.62], [14.39, 13.08, 6.91], [1.16, 9.79, 4.78], [10.63, 4.74, 14.58], [7.22, 1.51, 13.81], [4.54, 4.62, 5.83], [5.19, 13.2, 12.68], [2.53, 0.78, 4.94], [7.61, 4.92, 12.09], [14.02, 9.59, 12.9], [2.68, 8.0, 8.5]]}}, "density": {"method": "The volume that VASP's r²SCAN+rVV10 gave after the learned potential's quench.", "known_error": "It was about 4% under the measured density in 32 chalcogenide glasses and films.", "g_per_cm3": 5.84}, "thermal_conductivity": {"method": "Calculated by the harmonic theory of Allen and Feldman, in r²SCAN+rVV10 without spin, by our plane-wave PAW DFT code. That relaxed the cell's atoms again at its volume, to 0.003 eV/Å, and found its force constants by perturbation theory, at 300 eV and Γ. They were interpolated to 4×4×4 wavevectors, with the long-ranged forces of the Born charges. A mode's diffusivity sums its couplings to the others by the heat flux, and we gave that sum's delta function a Gaussian's standard deviation of 0.29 meV, which is four spacings of the lower half of the modes. The modes have Bose–Einstein statistics, and the structure is frozen at every temperature. Anharmonicity, the long free paths of sound waves, any electrons' heat and a film's interfaces are left out.", "known_error": "It usually reads low, and it failed its check on changes. For about 35 chalcogenide glasses and films at room temperature, it gave a median of about 0.75 of the measured value, and 0.6 to 1.15 for eight in ten. Most bulk selenides read about 0.7, as did Ge₂Sb₂Te₅, the best-measured film, while one laboratory's films and two Te-rich glasses mostly read high. It followed the changes among bulk Ge–Ga–Se glasses, but among like tellurides it did worse than assuming none. Other temperatures are unchecked, and many such glasses soften or crystallise below 600 K.", "at_300_k_w_per_m_k": 0.158, "along_x_y_and_z_at_300_k_w_per_m_k": [0.154, 0.169, 0.151], "by_temperature_w_per_m_k": {"100 K": 0.148, "150 K": 0.154, "200 K": 0.156, "250 K": 0.157, "300 K": 0.158, "400 K": 0.159, "500 K": 0.159, "600 K": 0.159}}, "dielectric_response": {"method": "Perturbation theory in r²SCAN+rVV10 by our DFT code, on one shifted k-point, with the ions' part from the harmonic modes at Γ. One soft mode can dominate that part in a cell.", "known_error": "These weren't checked against measurements, and defect levels in a quenched cell's gap can inflate them. In 99 chalcogenide cells the electronic constant was a median 6% above that of a method in VASP, and the static one 9%. In this cell, the program warned that the k-points may be too few for this response.", "electronic_dielectric_constant": 22.1, "static_dielectric_constant": 48.9, "mean_born_charges_e": {"As": -0.46, "Sb": 2.7, "Te": -2.47}}, "notes_on_the_results": {"remarks": ["3 of the 6 melts showed Bragg peaks at first, and ended amorphous only when cooled again, faster."]}, "run_times": ["r²SCAN+rVV10 relaxation, perturbation theory with a field and Allen–Feldman sums in our DFT code (100 atoms): 3,091 s on 16 vCPUs (AMD EPYC)."]}